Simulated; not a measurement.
{"formula": "La2Cu3AuGa4", "space_group": "P-4m2", "property": "relaxed structure and formation energy", "method": {"name": "r²SCAN", "program": "dft", "known_error": "On alloys and other crystals with few anions or none in our tests, it missed measured formation enthalpies by 0.05 eV per atom and volumes by 1.5% on average. Its competing phases and elements may have used any of our builds. Put on one zero, their energies agreed within 0.13 meV per atom in nine of ten, but about one magnetic run in fifty ended in another state."}, "notes": ["A learned potential took the relaxation's first steps, and DFT finished it. No distortion of lower symmetry was looked for, except any that an order of spins or orbitals brings, so the crystal may be unstable against one.", "The values with spin–orbit coupling rest on a further run, with no atom moved. All the others leave it out.", "The hull is built from a list of measured and predicted phases of these elements, in the same method. Most of those were relaxed by a learned potential and then loosely by DFT, which in a few left the potential's cell as it was.", "In our tests the cohesive energies of 22 transition metals missed by 0.4 eV per atom on average, and a compound carries its elements' errors in proportion.", "The states at the Fermi level are averaged over about 0.1 eV.", "A label such as Cu1 counts that element's sites, in the structure's order.", "The formation energy is relative to double hcp La, fcc Cu, fcc Au and α-Ga.", "Our list of phases has no other structure of this formula, so none was compared."], "structure": {"cell": {"a": 4.308, "c": 10.195}, "sites": [["La", "2g", 0, 0.5, 0.2536], ["Cu", "1a", 0, 0, 0], ["Cu", "2g", 0, 0.5, 0.6239], ["Au", "1b", 0.5, 0.5, 0], ["Ga", "1c", 0.5, 0.5, 0.5], ["Ga", "1d", 0, 0, 0.5], ["Ga", "2g", 0, 0.5, 0.863]], "relaxed_in": "r²SCAN", "before_relaxation": {"source": "a calculated one from the Alexandria database", "space_group": "P-4m2", "cell": {"a": 4.351, "c": 10.22}, "sites": [["La", "2g", 0, 0.5, 0.252], ["Cu", "1a", 0, 0, 0], ["Cu", "2g", 0, 0.5, 0.6243], ["Au", "1b", 0.5, 0.5, 0], ["Ga", "1c", 0.5, 0.5, 0.5], ["Ga", "1d", 0, 0, 0.5], ["Ga", "2g", 0, 0.5, 0.8617]]}}, "values": {"formation_energy_eV_per_atom": -0.546, "energy_above_hull_meV_per_atom": 35, "cohesive_energy_eV_per_atom": 3.98, "band_gap_eV": 0.0, "states_at_fermi_level_per_eV_per_atom": 0.6, "unenhanced_sommerfeld_coefficient_mJ_per_K2_per_mol_of_atoms": 1.41, "density_g_per_cm3": 8.29, "volume_Å3_per_atom": 18.93, "magnetic_order": "none", "formation_energy_with_spin_orbit_eV_per_atom": -0.554, "band_gap_with_spin_orbit_eV": 0.0, "states_at_fermi_level_with_spin_orbit_per_eV_per_atom": 0.59, "dimensions_of_bonding": 3, "is_polar": false, "nearest_neighbours_Å": {"Cu–Ga": 2.44, "Au–Ga": 2.57, "La–Ga": 3.27}, "neighbours": {"La": "8 Ga (4 at 3.27 and 4 at 3.31 Å), 6 Cu (4 at 3.29 and 2 at 3.37 Å) and 2 Au at 3.37 Å", "Cu1": "4 Ga at 2.57 Å, 4 Au at 3.05 Å and 4 La at 3.37 Å [distorted cuboctahedron]", "Cu2": "5 Ga (1 at 2.44 and 4 at 2.50 Å) and 4 La at 3.29 Å", "Au": "4 Ga at 2.57 Å, 4 Cu at 3.05 Å and 4 La at 3.37 Å [distorted cuboctahedron]", "Ga1 and Ga2": "4 Cu at 2.50 Å, 4 Ga at 3.05 Å and 4 La at 3.31 Å", "Ga3": "3 Cu (1 at 2.44 and 2 at 2.57 Å), 2 Au at 2.57 Å and 4 La at 3.27 Å"}, "shortest_distances_of_other_pairs_Å": {"Cu–Cu": 3.96}, "lowest_mixture_of_other_formulas": [{"formula": "LaCu9Ga4", "space_group": "I4/mcm", "share_of_atoms": 0.4, "formation_energy_eV_per_atom": -0.272, "structure_is_by_analogy": true}, {"formula": "LaAuGa", "space_group": "Imm2", "share_of_atoms": 0.3, "formation_energy_eV_per_atom": -0.905, "structure_is_from": "Alexandria"}, {"formula": "LaCuGa3", "space_group": "I4mm", "share_of_atoms": 0.214, "formation_energy_eV_per_atom": -0.608}, {"formula": "LaGa2", "space_group": "P6/mmm", "share_of_atoms": 0.086, "formation_energy_eV_per_atom": -0.819, "structure_is_from": "the Materials Project"}], "energy_above_that_mixture_meV_per_atom": 35}, "notes_on_the_results": {"notes": ["No lower state came from starting with parallel or opposed spins."]}, "run_times": {"relaxation_and_ground_state": ["The learned potential PET-MAD, first guess at the structure, which DFT may not use (10 atoms): 15 s on 4 vCPUs (AMD EPYC).", "r²SCAN single point, 8 runs (10 atoms): from 11 s (196 k-points, light settings) to 39 s (486 k-points) on 4 vCPUs (AMD EPYC), summing to 2.9 min.", "r²SCAN single point, 4 runs (20 atoms, spin-polarised, light settings): from 20 s (98 k-points) to 31 s (96 k-points) on 16 vCPUs (AMD EPYC), summing to 95 s.", "r²SCAN relaxation (10 atoms, 196 k-points, 5 steps): 31 s on 4 vCPUs (AMD EPYC).", "r²SCAN relaxation (10 atoms, 486 k-points, 4 steps): 19 s on 16 vCPUs (AMD EPYC).", "r²SCAN single point with band energies (10 atoms, 256 k-points, bands at 126 k-points): 15 s on 16 vCPUs (AMD EPYC).", "r²SCAN single point with density of states (10 atoms, 147 k-points, 1,176-point k-mesh for the density of states): 23 s on 4 vCPUs (AMD EPYC).", "r²SCAN+SOC single point with density of states (10 atoms, 147 k-points, 1,176-point k-mesh for the density of states): 39 s on 16 vCPUs (AMD EPYC).", "Together these used 61 vCPU-minutes."]}}